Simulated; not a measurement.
{"formula": "AuSn", "space_group": "I4/mmm", "property": "Bader charges", "method": {"name": "r²SCAN, with Bader's analysis of the density", "program": "our DFT code", "known_error": "In our tests on over 100 crystals, our DFT code's and VASP's mean charges of an element differed by 0.01 e in the median, and by about 0.3 e at most, in perchlorates, where our DFT code's match a calculation with all the electrons."}, "notes": ["A Bader charge is not an oxidation state: in a salt it's usually smaller, and in an alloy it also counts how the atoms share the space.", "Our own script averages the atoms' charges, and gives any maximum of the density on a bond between two like atoms of a non-metal or metalloid to those atoms.", "Electrons between the atoms, as in an electride, count as an atom's unless the density has a maximum there.", "The values leave out spin–orbit coupling."], "structure": {"cell": {"a": 8.174, "c": 5.624}, "sites": [["Au", "8i", 0.2415, 0, 0], ["Sn", "8j", 0.2239, 0.5, 0]], "relaxed_in": "r²SCAN", "starting_structure": "a calculated one from the Alexandria database"}, "values": {"mean_charges_e": {"Au": -0.61, "Sn": 0.61}, "mean_basin_volumes_Å3": {"Au": 24.4, "Sn": 22.6}}, "ground_state": {"method": "r²SCAN", "program": "our DFT code", "energy_above_hull_meV_per_atom": 93, "magnetic_order": "none"}, "notes_on_the_results": {"notes": ["The remaining notes are on the crystal's structure and ground state.", "The crystal's relaxation began in space group I4/m with 8 atoms in the primitive cell, and ended within 0.03 Å of the higher symmetry of space group I4/mmm.", "The crystal lies 93 meV per atom above another structure of this formula, a measured one (COD 1510301) in space group P6_3/mmc."]}, "run_times": {"this_property": ["Our DFT code, r²SCAN single point with Bader charges (8 atoms, 500 k-points): 25 s on 4 vCPUs (AMD EPYC)."]}}